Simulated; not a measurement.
{"formula": "CdZn4O5", "space_group": "I-4m2", "property": "point defect", "of": {"defect": "Cd on Zn's site", "site": ["Zn", "4e", 0, 0, 0.3914]}, "method": {"name": "DD-RSH-CAM supercell at one k-point, with the atoms held where r²SCAN left them after a search in PBEsol, and corrected for its size", "program": "VASP 6.6.1, with our DFT code for the band gap and the permittivities, and pydefect 0.10.1 for the correction"}, "notes": ["An electron that might trap itself beside it wasn't sought. This Cd has no valence electron left to give once the defect's charge is 0, so at +2 the further holes are on the host's atoms. Only the nearest neighbours are listed, so longer bonds may be left out.", "In our tests on nine oxides of Zn, Cd or main-group metals, DD-RSH-CAM's gap was always wider than the measured one, by 0.7 eV on average. So this gap may be too wide, and levels may lie nearer one edge or both than is given.", "The remaining notes are on the crystal's structure and ground state.", "The gap of an oxide of Zn, Cd, In or tetravalent Sn in r²SCAN is often half the real one."], "caution": "Some of these results are doubtful; see the notes after them.", "values": {"host_band_gap_eV": 2.91, "stable_charges": [2, 0], "further_charges_may_be_stable": true, "transition_levels": [{"charges": "+2/0", "above_valence_band_eV": 0.01, "below_conduction_band_eV": 2.9}]}, "structure": {"cell": {"a": 3.276, "c": 23.46}, "sites": [["Cd", "2a", 0, 0, 0], ["Zn", "4e", 0, 0, 0.2028], ["Zn", "4e", 0, 0, 0.3914], ["O", "2c", 0, 0.5, 0.25], ["O", "4f", 0, 0.5, 0.0615], ["O", "4f", 0, 0.5, 0.6557]], "relaxed_in": "r²SCAN", "starting_structure": "a calculated one, made by putting other elements into a structure from the Materials Project or the Crystallography Open Database and relaxing it with the learned potential PET-OMat"}, "ground_state": {"method": "r²SCAN", "program": "our DFT code", "energy_above_hull_meV_per_atom": 38, "magnetic_order": "none"}, "notes_on_the_results": {"notes": ["Charges from +2 to −2 were calculated, in a supercell of 90 atoms whose images lie 9.8 Å apart. There, at one mean-value k-point, away from Γ, VASP relaxed 18 defect structures with PBEsol, and then, with r²SCAN, the best at each charge that the defect held. A relaxation stops, often at its first step in the second functional, once it is predicted to gain under 4 meV more in the first or 8 meV in the second, and that gain is counted. One that runs out of steps may have up to 50 meV left. The size correction (after Kumagai and Oba) uses a static permittivity of 10.1 to 10.4 by axis. Of two sites it is on the one that is lowest at a charge of 0, by 0.04 eV in PBEsol. Its other charges were started only there, and on another site its levels may differ.", "VASP then ran DD-RSH-CAM on two of the defect's structures and on the perfect cell, with the atoms held. Those are the states that were stable in r²SCAN or might become so, and the hybrid hasn't tested any other charge. The valence-band top is the perfect cell's highest level, moved by r²SCAN's step from its k-point to the true top, and the gap of 2.9 eV is DD-RSH-CAM's by our DFT code. DD-RSH-CAM's share of exact exchange falls from 100% at short range to 19% at long range, which is the inverse of the crystal's electronic permittivity, and is half way between at 0.4 Å.", "As the Fermi level rises through the gap, the defect's charge goes from +2 to 0. (+2/0) lies 0.01 eV above the valence-band top and 2.90 eV below the conduction-band bottom. It takes more than one electron at once, and there the charge +1 lies at most 0.01 eV higher (which is what a free hole adds to the charge of 0), so the size of any negative U isn't known. No negative state was found to be stable in the gap.", "Counting from the valence-band top, the study from r²SCAN's energies, in HSE06's gap of 1.9 eV, has no level in the gap.", "At a charge of 0, it has 4 O at 2.17 Å, where Zn had 4 O at 1.98 Å. At a charge of +2, it has 4 O at 2.07 to 2.26 Å, where Zn had 4 O at 1.98 Å, and lies 0.5 Å off the site, and 2 O atoms have moved 1.0 Å off their sites, and two O have formed a bond of 1.53 Å.", "At a charge of +2, DD-RSH-CAM leaves a force of 1.3 eV/Å, net of any in the perfect cell, on an atom, so that state might gain up to some tenths of an eV by relaxing.", "That near the valence-band top, and at so high a charge, (+2/0) may not lie in the gap at all, given the error of the correction for the cell's size."], "on_the_method": {"known_error": "This sort of defect wasn't checked systematically, but donors' levels deeper than 0.1 eV were 0.4 eV from measured ones on average, and anion vacancies' 0.2 eV."}}, "run_times": {"this_property": ["Our DFT code, r²SCAN DFPT permittivity and Born charges with their ground state (10 atoms, 288 k-points, 1,944-point k-mesh for the density and further k-points of its own for the field's response): 7.4 min on 4 vCPUs (AMD EPYC 9R45).", "Our DFT code, RPA@r²SCAN dielectric matrix at one q-point with its ground state (10 atoms, 9 k-points, 1,130 empty bands, 150 eV screening cutoff): 55 s on 16 vCPUs (Intel Xeon).", "Our DFT code, DD-RSH-CAM single point (10 atoms, 144 k-points): 23 min on 16 vCPUs (AMD EPYC).", "Our DFT code, r²SCAN single point (10 atoms, 81 k-points): 4 s on 4 vCPUs (Intel Xeon 6975P-C).", "Our DFT code, HSE06 single point (10 atoms, 144 k-points): 15 min on 16 vCPUs (AMD EPYC).", "Our DFT code, r²SCAN single point with band energies (10 atoms, 243 k-points, bands at 4 k-points): 8 s on 4 vCPUs (AMD EPYC 9R45).", "Our DFT code, r²SCAN DFPT Γ-point phonons, permittivity and Born charges with their ground state (10 atoms, 288 k-points, 1,944-point k-mesh for the density and further k-points of its own for the field's response): 9.3 min on 4 vCPUs (Intel Xeon 6975P-C).", "pydefect, finite-size charge corrections, 15 runs: 2 to 3 s each on 4 vCPUs (AMD EPYC), summing to 41 s.", "Its runs, timed or not, include those on the perfect crystal, and the semilocal search for the defect's structures."]}}